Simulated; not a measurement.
{"formula": "LaCe3Pr2N6", "space_group": "C2/m", "property": "Bader charges", "method": {"name": "r²SCAN, with Bader's analysis of the density", "program": "our DFT code", "known_error": "In our tests on ten compounds of lanthanides with 4f in the core, our DFT code's charge on the lanthanide was 0.03 to 0.08 e higher than VASP's, and no other element's differed by more."}, "notes": ["A Bader charge is not an oxidation state: in a salt it's usually smaller, and in an alloy it also counts how the atoms share the space.", "Our own script averages the atoms' charges, and gives any maximum of the density on a bond between two like atoms of a non-metal or metalloid to those atoms.", "Electrons between the atoms, as in an electride, count as an atom's unless the density has a maximum there.", "The remaining notes are on the crystal's structure and ground state.", "Pr is calculated as trivalent, with its 4f electrons held in the core, so their moment and levels are left out. Its PAW file is pslibrary's, regenerated with an added f projector that was set by agreement with VASP.", "r²SCAN leaves the 4f electron of trivalent Ce at the Fermi level, which can make an insulator a metal. A partly filled 4f shell has several states in r²SCAN, and a calculation can end in one that is up to 0.1 eV per atom above the lowest.", "r²SCAN can give a metal moments that are too large, or that the real one lacks, and can choose the wrong order."], "caution": "The crystal's structure or ground state is in some doubt; see the notes after the results.", "structure": {"cell": {"a": 15.868, "b": 3.634, "c": 7.284, "beta": 103.43}, "sites": [["La", "2a", 0, 0, 0], ["Ce", "2c", 0, 0, 0.5], ["Ce", "4i", 0.3327, 0, 0.1673], ["Pr", "4i", 0.3328, 0, 0.6655], ["N", "4i", 0.1634, 0, 0.5916], ["N", "4i", 0.1711, 0, 0.0747], ["N", "4i", 0.4964, 0, 0.2618]], "relaxed_in": "r²SCAN", "starting_structure": "a calculated one from the Alexandria database"}, "values": {"mean_charges_e": {"La": 1.69, "Ce": 1.85, "Pr": 1.73, "N": -1.78}, "mean_basin_volumes_Å3": {"La": 19.9, "Ce": 17.8, "Pr": 18.9, "N": 15.5}}, "ground_state": {"method": "r²SCAN", "program": "our DFT code", "energy_above_hull_meV_per_atom": 0, "magnetic_order_without_the_4f_moments_of_Pr": "antiferromagnetic", "kind_of_order_is_decided_in_this_method": false}, "notes_on_the_results": {"notes": ["The remaining notes are on the crystal's structure and ground state.", "The magnetic order is undecided, since the lowest states are too close to rank with confidence."]}, "run_times": {"this_property": ["Our DFT code, r²SCAN single point with Bader charges (24 atoms, 300 k-points, spin-polarised): 7.5 min on 16 vCPUs (Intel Xeon)."]}}